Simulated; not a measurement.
{"formula": "Rb2PaSnSe4", "space_group": "P2/m", "property": "electric field gradients and quadrupole couplings", "method": {"name": "r²SCAN+rVV10", "program": "dft", "known_error": "In our tests on 74 crystals, none a known magnet or with a U, 83 quadrupole couplings lay typically 10% from the measured ones, but small ones can be far off, and in four salts with nearly degenerate d orbitals Fe's Mössbauer splittings were mostly 1.6 to 3 times too large."}, "notes": ["The gradients are for atoms at rest. Vzz is the tensor's principal value of largest size. A coupling is the size of eQVzz/h, for the isotope's tabulated quadrupole moment Q (Stone, IAEA, INDC(NDS)-0833, 2021). A site's number counts its element's sites in the structure's order.", "Spin–orbit coupling is left out, which can move the gradients at and beside Pa and Sn. In our tests it moved some heavy elements' by next to nothing, and Bi's in Bi₂Se₃ by over half.", "The gradients are those of the magnetic state, whose order, uneven filling of the orbitals or slight distortion can give a site a gradient or an asymmetry that the structure's symmetry forbids. Where it makes a site's atoms differ, the largest is given. An NQR line leaves out the hyperfine field of that order, which would split it.", "The remaining notes are on the crystal's structure and ground state.", "Few compounds of Pa have been made, so a missing competing phase is likelier than usual.", "A partly filled 5f shell has several states in r²SCAN, and a calculation can end in one that is up to 0.1 eV per atom above the lowest, with another gap and another ranking of the magnetic orders.", "r²SCAN puts the filled 5f levels of protactinium too high and the empty ones too low, so the real gap may be much wider than r²SCAN's.", "r²SCAN+rVV10 can choose the wrong magnetic order, or give one to a crystal that really has none."], "caution": "The crystal's structure or ground state is in some doubt; see the notes after the results.", "structure": {"cell": {"a": 7.608, "b": 4.272, "c": 8.164, "beta": 106.82}, "sites": [["Rb", "1a", 0, 0, 0], ["Rb", "1e", 0.5, 0.5, 0], ["Pa", "1f", 0, 0.5, 0.5], ["Sn", "1g", 0.5, 0, 0.5], ["Se", "2m", 0.2243, 0, 0.6998], ["Se", "2n", 0.2489, 0.5, 0.3006]], "relaxed_in": "r²SCAN+rVV10", "starting_structure": "a calculated one from the Alexandria database"}, "values": {"sites": {"Rb1": {"Vzz_1e21_V_per_m2": -5.07, "asymmetry": 0.07, "Vzz_axis": "at 46° to its shortest bond (to Se)", "isotope": "87Rb", "quadrupole_coupling_size_MHz": 16.4, "highest_NQR_line_MHz": 8.2}, "Rb2": {"Vzz_1e21_V_per_m2": -3.98, "asymmetry": 0.23, "Vzz_axis": "at 44° to its shortest bond (to Se)", "isotope": "87Rb", "quadrupole_coupling_size_MHz": 12.9, "highest_NQR_line_MHz": 6.49}, "Pa": {"Vzz_1e21_V_per_m2": null}, "Sn": {"Vzz_1e21_V_per_m2": 2.11, "asymmetry": 0.06}, "Se1": {"Vzz_1e21_V_per_m2": 7.57, "asymmetry": 0.25}, "Se2": {"Vzz_1e21_V_per_m2": -8.53, "asymmetry": 0.18}}}, "ground_state": {"method": "r²SCAN+rVV10", "program": "dft", "energy_above_hull_meV_per_atom": 30, "magnetic_order": "ferromagnetic", "kind_of_order_is_decided_in_this_method": false}, "notes_on_the_results": {"notes": ["In 10²¹ V/m², Vzz comes out as −12.6 (asymmetry 0.34) at Pa. That isn't given as a value, since the f shell may be partly filled, and this calculation can't be relied on for which of its orbitals are filled.", "The remaining notes are on the crystal's structure and ground state.", "The ground state's moments on protactinium are the spins alone, without the orbital moments that spin–orbit coupling brings. The real moments on protactinium, and their order, may be quite different, or they may vanish.", "The magnetic order is undecided, since the lowest states are too close to rank with confidence."]}, "run_times": {"this_property": ["r²SCAN+rVV10 single point with electric field gradients (8 atoms, 144 k-points, spin-polarised): 48 s on 16 vCPUs (Intel Xeon)."]}}